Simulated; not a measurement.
{"conductor": "Nb3Al (A15)", "space_group": "Pm-3n (223)", "shape": "a free-standing (110) film with both faces ending in Nb that, as cut, lies 0.92 Å above the next layer, of Al", "atoms_in_the_bare_cut's_repeat": "Al6Nb16", "nominal_thickness_nm_at_r²SCAN's_lattice": 1.01, "series": ["The (110) films of Nb3Al (A15) with both faces ending in Nb that, as cut, lies 0.92 Å above the next layer, of Al", "Conductors' bare films of about 1.15 nm in thickness"], "about": "The ballistic conductance counts the channels that are open along the current, with the atoms at rest. It's the most that this perfect periodic structure could pass, with ideal contacts, and isn't a resistivity: a real line conducts far less once it's longer than a mean free path, and roughness can scatter its surface's states most.", "method": "Plane-wave PAW DFT in VASP, in r²SCAN, PBEsol, RPBE and PBEsol+SOC, at 450 eV, with the datasets Al and Nb_pv, about 15 Å of vacuum and no dipole correction. The structure is r²SCAN's, and in PBEsol and RPBE it's scaled evenly to that method's own bulk volume, without being relaxed again. PBEsol+SOC adds spin–orbit coupling to PBEsol's converged potential, without further self-consistency. The self-consistent run, which gives the work function, has a Gaussian smearing of 0.06 eV, and k-points that span 60 Å or more. In its fixed potential we took the bands and their slopes at 63 k-points in r²SCAN. Our own script then continued each level linearly across its cell of that mesh, found the chemical potential at 300 K, and averaged the number of open channels over the electrons' energies. The bulk's values are calculated likewise, along the same direction. The nominal thickness is that of a layer that holds the conductor's atoms at the bulk's mean volume for an atom. The excess energy is at 0 K, over as much of the bulk crystal as its atoms make, with the rest as Al metal. That is a lower bound, as the conductor may form a richer compound before it can stand beside that element. 1 fΩ m² is 10⁻¹⁵ Ω m², and one quantum is 77.5 µS.", "structure_found_by": "It's a flat cut through the crystal. It keeps r²SCAN's bulk lattice along its plane, in the shortest repeat. PBEsol relaxed all its atoms, both as cut and from a shaken start with no symmetry. The shaken one ended no lower, to within 7 meV, so r²SCAN then relaxed the other. Longer repeats and other packings weren't searched, so it needn't be the lowest form, and a real film might reconstruct or break up. r²SCAN's relaxation has 0.1 eV of smearing, and k-points that span 40 Å or more. With those it also tried a start with parallel moments and one with mixed signs. Moments lowered it, but were all under 0.1 μB once it had relaxed again. r²SCAN's final run at that structure had no spin and a conductance along [001] of 0.488 per fΩ m². Another start ended 7 meV lower, with a largest moment of 0.14 μB and a conductance along [001] of 0.494 per fΩ m². We then relaxed it once more, from that other start, with the final run's settings, and with each stage taking the last one's density. It then lay 8 meV below the first of those two states. The results are all at this last structure, where the other methods start from its moments, and take a start from larger ones only if it ends over 3 meV lower. Another magnetic order may be lower still.", "tests": "Our sums gave free electrons' exact conductance within 1% in one, two and three dimensions, but they can miscount at a node or a small gap, usually upwards, unless the mesh there is very fine. Several metals' bulk conductances are within about 1% of those that a second code, our DFT code, gave by another method, and CoSi's and CuAl2's within 3%. A finer mesh moved most tested bulks' by at most about 1%. In seven films, of Cu, Ru, Mo, NiAl, MoP, CoSi and NbAs, a cutoff of 600 eV, 5 Å more vacuum, denser k-points or a finer mesh for the bands moved r²SCAN's conductance by at most 1.1%, its excess energy by 0.4% and its work function by 0.03 eV (0.7%). ", "lab_check": "The conductance hasn't been checked against measurements. The work functions missed our check, on 24 clean faces of ten elements, in films of 1.5 nm or more, against Derry, Kern and Worth's recommended values (as arXiv:1902.07811 quotes them). On average r²SCAN's were 0.28 eV (5.9%) off, PBEsol's 0.20 eV (4.2%) and RPBE's 0.41 eV (8.7%), mostly too low, where our mark was 5%. Their changes between faces were 38 to 43% off, against a mark of 35%, though about 89% had the right sign.", "doubts": ["Some of these results are doubtful; see the notes after them."], "results": {"r²SCAN": {"ballistic_conductance_along": {"[001]": {"in_quanta_of_2e2_over_h_per_nm_of_width": 6.45, "per_area_of_the_cross_section_per_fOhm_m2": 0.494, "the_bulk's_per_fOhm_m2": 0.964, "over_the_bulk's": 0.512, "quanta_with_the_chemical_potential_shifted_by_eV": {"-0.2": 5.92, "-0.1": 6.25, "+0.1": 5.51, "+0.2": 4.46}, "percent_in_the_up_spin": 51, "conductivity_over_the_bulk's_if_all_states_had_one_lifetime": 0.379}, "[1-10]": {"in_quanta_of_2e2_over_h_per_nm_of_width": 7.76, "per_area_of_the_cross_section_per_fOhm_m2": 0.594, "the_bulk's_per_fOhm_m2": 1.0, "over_the_bulk's": 0.594, "quanta_with_the_chemical_potential_shifted_by_eV": {"-0.2": 9.23, "-0.1": 8.73, "+0.1": 6.25, "+0.2": 5.27}, "percent_in_the_up_spin": 47, "conductivity_over_the_bulk's_if_all_states_had_one_lifetime": 0.522}}, "density_of_states_at_the_chemical_potential_per_eV_and_atom_of_the_conductor": 1.13, "the_bulk's_density_of_states": 1.75, "work_function_eV": 3.5, "excess_energy_eV_per_atom": 0.436, "excess_energy_per_nominal_surface_J_m2": 2.0, "moments_in_the_atoms'_spheres_muB": {"least": 0.0, "most": 0.14, "sum": 1.4}}, "PBEsol": {"lengths_scaled_by": 0.9917, "ballistic_conductance_along": {"[001]": {"in_quanta_of_2e2_over_h_per_nm_of_width": 6.9, "per_area_of_the_cross_section_per_fOhm_m2": 0.533, "the_bulk's_per_fOhm_m2": 0.967, "over_the_bulk's": 0.551, "quanta_with_the_chemical_potential_shifted_by_eV": {"-0.2": 6.25, "-0.1": 6.69, "+0.1": 6.3, "+0.2": 4.4}, "conductivity_over_the_bulk's_if_all_states_had_one_lifetime": 0.37}, "[1-10]": {"in_quanta_of_2e2_over_h_per_nm_of_width": 8.59, "per_area_of_the_cross_section_per_fOhm_m2": 0.663, "the_bulk's_per_fOhm_m2": 0.994, "over_the_bulk's": 0.667, "quanta_with_the_chemical_potential_shifted_by_eV": {"-0.2": 9.53, "-0.1": 9.17, "+0.1": 6.8, "+0.2": 4.24}, "conductivity_over_the_bulk's_if_all_states_had_one_lifetime": 0.525}}, "density_of_states_at_the_chemical_potential_per_eV_and_atom_of_the_conductor": 1.45, "the_bulk's_density_of_states": 1.7, "work_function_eV": 3.62, "excess_energy_eV_per_atom": 0.453, "excess_energy_per_nominal_surface_J_m2": 2.12, "moments_in_the_atoms'_spheres_muB": "none"}, "RPBE": {"lengths_scaled_by": 1.0073, "ballistic_conductance_along": {"[001]": {"in_quanta_of_2e2_over_h_per_nm_of_width": 7.01, "per_area_of_the_cross_section_per_fOhm_m2": 0.532, "the_bulk's_per_fOhm_m2": 0.961, "over_the_bulk's": 0.554, "quanta_with_the_chemical_potential_shifted_by_eV": {"-0.2": 6.04, "-0.1": 6.68, "+0.1": 6.12, "+0.2": 4.31}, "conductivity_over_the_bulk's_if_all_states_had_one_lifetime": 0.368}, "[1-10]": {"in_quanta_of_2e2_over_h_per_nm_of_width": 8.35, "per_area_of_the_cross_section_per_fOhm_m2": 0.635, "the_bulk's_per_fOhm_m2": 0.989, "over_the_bulk's": 0.642, "quanta_with_the_chemical_potential_shifted_by_eV": {"-0.2": 9.42, "-0.1": 9.0, "+0.1": 6.51, "+0.2": 4.31}, "conductivity_over_the_bulk's_if_all_states_had_one_lifetime": 0.5}}, "density_of_states_at_the_chemical_potential_per_eV_and_atom_of_the_conductor": 1.57, "the_bulk's_density_of_states": 1.91, "work_function_eV": 3.39, "excess_energy_eV_per_atom": 0.383, "excess_energy_per_nominal_surface_J_m2": 1.74, "moments_in_the_atoms'_spheres_muB": "none"}, "PBEsol+SOC": {"lengths_scaled_by": 0.9917, "ballistic_conductance_along": {"[001]": {"in_quanta_of_2e2_over_h_per_nm_of_width": 6.53, "per_area_of_the_cross_section_per_fOhm_m2": 0.504, "the_bulk's_per_fOhm_m2": 0.904, "over_the_bulk's": 0.558, "quanta_with_the_chemical_potential_shifted_by_eV": {"-0.2": 5.99, "-0.1": 6.34, "+0.1": 5.92, "+0.2": 4.24}, "conductivity_over_the_bulk's_if_all_states_had_one_lifetime": 0.354}, "[1-10]": {"in_quanta_of_2e2_over_h_per_nm_of_width": 8.2, "per_area_of_the_cross_section_per_fOhm_m2": 0.633, "the_bulk's_per_fOhm_m2": 0.935, "over_the_bulk's": 0.676, "quanta_with_the_chemical_potential_shifted_by_eV": {"-0.2": 9.3, "-0.1": 8.75, "+0.1": 6.36, "+0.2": 3.96}, "conductivity_over_the_bulk's_if_all_states_had_one_lifetime": 0.519}}, "density_of_states_at_the_chemical_potential_per_eV_and_atom_of_the_conductor": 1.45, "the_bulk's_density_of_states": 1.67}}, "agreement_on_the_conductance_per_area": {"[001]": {"range_across_methods_as_percent_of_their_mean": 7, "it_is": "below the bulk's in every method"}, "[1-10]": {"range_across_methods_as_percent_of_their_mean": 11, "it_is": "below the bulk's in every method"}}, "inside_the_film": {"about": "In r²SCAN. The shares of the conductance along [001] weigh each state by its projections on the atoms' spheres, which favour d orbitals.", "layers": 11, "spacings_of_the_top_layers_in_the_bulk_and_here_A": [[0.92, 0.794], [0.92, 0.891], [0.92, 0.893]], "percent_of_the_conductance_by_layer_from_the_top": [["Nb2", 14.6], ["Al2", 0.8], ["Nb2", 11.8], ["Nb2", 10.1], ["Nb2", 12.4], ["Al2", 0.5], ["Nb2", 12.3], ["Nb2", 10.1], ["Nb2", 11.8], ["Al2", 0.8], ["Nb2", 14.6]]}, "structure_in_r²SCAN": {"repeat_A": [[5.2049, 0.0, 0.0], [0.0, 7.3608, 0.0]], "currents'_directions": {"[001]": [1.0, 0.0, 0.0], "[1-10]": [0.0, 1.0, 0.0]}, "atoms_A": [["Nb", 5.205, 4.748, 7.676], ["Nb", 2.602, 6.293, 7.676], ["Al", 2.602, 3.671, 8.47], ["Al", 5.205, 7.371, 8.47], ["Nb", 5.205, 2.84, 9.361], ["Nb", 2.602, 0.84, 9.361], ["Nb", 3.904, 5.521, 10.254], ["Nb", 6.506, 5.521, 10.254], ["Nb", 5.205, 0.943, 11.126], ["Nb", 2.602, 2.737, 11.126], ["Al", 2.602, 7.361, 12.1], ["Al", 5.205, 3.68, 12.1], ["Nb", 5.205, 6.418, 13.074], ["Nb", 2.602, 4.624, 13.074], ["Nb", 3.904, 1.84, 13.946], ["Nb", 6.506, 1.84, 13.946], ["Nb", 5.205, 4.521, 14.839], ["Nb", 2.602, 6.52, 14.839], ["Al", 2.602, 3.69, 15.73], ["Al", 5.205, 7.351, 15.73], ["Nb", 5.205, 2.613, 16.524], ["Nb", 2.602, 1.068, 16.524]], "their_moments_muB": [0.14, 0.14, 0.0, 0.0, 0.06, 0.06, 0.02, 0.02, 0.13, 0.13, 0.0, 0.0, 0.13, 0.13, 0.02, 0.02, 0.06, 0.06, 0.0, 0.0, 0.14, 0.14]}, "notes_on_the_results": {"doubts": ["It has moments in r²SCAN, unlike the bulk in these runs. r²SCAN tends to overestimate a metal's moments, so they may be too large or spurious.", "The methods differ by over half on the largest moment, which is part of their spread.", "In r²SCAN two starts ended in different states of the spins, and this is the lowest that we found."]}, "run_times": ["r²SCAN relaxation of a bulk crystal, in VASP, 4 runs (1 to 8 atoms): 12 to 96 s each on 16 vCPUs (AMD EPYC).", "r²SCAN bands of a bulk crystal, in VASP (8 atoms): 322 s on 32 vCPUs (AMD EPYC).", "PBEsol relaxation of a bulk crystal, in VASP, 4 runs (1 to 8 atoms): 6 to 52 s each on 16 vCPUs (AMD EPYC).", "PBEsol bands of a bulk crystal, in VASP (8 atoms): 122 s on 32 vCPUs (Intel Xeon).", "RPBE relaxation of a bulk crystal, in VASP, 4 runs (1 to 8 atoms): 6 to 53 s each on 16 vCPUs (AMD EPYC).", "RPBE bands of a bulk crystal, in VASP (8 atoms): 113 s on 32 vCPUs (AMD EPYC).", "PBEsol bands with spin–orbit coupling of a bulk crystal, in VASP (8 atoms): 656 s on 32 vCPUs (AMD EPYC).", "PBEsol relaxation of a film, in VASP, 2 runs (22 atoms): 565 to 1,110 s each on 32 vCPUs (AMD EPYC).", "r²SCAN relaxation of a film, in VASP, 2 runs (22 atoms): 853 to 1,359 s each on 32 vCPUs (AMD EPYC, Intel Xeon).", "r²SCAN single point of a film, in VASP, 4 runs (22 atoms): 917 to 7,440 s each on 32 vCPUs (AMD EPYC, Intel Xeon).", "r²SCAN bands of a film, in VASP, 2 runs (22 atoms): 2,534 to 9,220 s each on 32 vCPUs (AMD EPYC, Intel Xeon).", "r²SCAN single point of a bulk crystal, in VASP, 2 runs (1 to 8 atoms): 20 to 406 s each on 16 vCPUs (AMD EPYC).", "PBEsol bands of a film, in VASP, 2 runs (22 atoms): 1,501 to 2,890 s each on 32 vCPUs (AMD EPYC).", "PBEsol single point of a bulk crystal, in VASP, 2 runs (1 to 8 atoms): 5 to 280 s each on 16 vCPUs (AMD EPYC, Intel Xeon).", "RPBE bands of a film, in VASP, 2 runs (22 atoms): 1,347 to 2,446 s each on 32 vCPUs (Intel Xeon).", "RPBE single point of a bulk crystal, in VASP, 2 runs (1 to 8 atoms): 37 to 174 s each on 16 vCPUs (AMD EPYC, Intel Xeon).", "PBEsol bands with spin–orbit coupling of a film, in VASP, 2 runs (22 atoms): 4,044 to 6,369 s each on 32 vCPUs (AMD EPYC).", "r²SCAN relaxation and then bands of a film, in VASP (22 atoms): 12,891 s on 32 vCPUs (AMD EPYC).", "PBEsol single point of a film, in VASP (22 atoms): 1,125 s on 32 vCPUs (AMD EPYC).", "RPBE single point of a film, in VASP (22 atoms): 804 s on 32 vCPUs (AMD EPYC)."]}